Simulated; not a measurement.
{"formula": "Cs3BaMg2Br9", "space_group": "P-3m1", "property": "band gap", "method": {"name": "HSE06, without phonons or spin–orbit coupling, but for the values that name the coupling", "program": "dft"}, "notes": ["The change that spin–orbit coupling makes to the gap is from HSE06 made self-consistent with it."], "values": {"band_gap_eV": 4.9, "gap_type": "indirect", "valence_top_at": "A", "conduction_bottom_at": "Γ", "least_direct_gap_eV": 4.97, "least_direct_gap_at": "Γ", "band_gap_with_spin_orbit_eV": 4.78, "least_direct_gap_with_spin_orbit_eV": 4.89}, "structure": {"cell": {"a": 7.848, "c": 9.94}, "sites": [["Cs", "1a", 0, 0, 0], ["Cs", "2d", "1/3", "2/3", 0.3115], ["Ba", "1b", 0, 0, 0.5], ["Mg", "2d", "1/3", "2/3", 0.8496], ["Br", "3e", 0.5, 0, 0], ["Br", "6i", 0.1771, 0.8229, 0.6939]], "relaxed_in": "r²SCAN+rVV10", "starting_structure": "a calculated one from the Alexandria database"}, "ground_state": {"method": "r²SCAN+rVV10", "program": "dft", "energy_above_hull_meV_per_atom": 58, "band_gap_eV": 4.44, "magnetic_order": "none"}, "notes_on_the_results": {"on_the_method": {"known_error": "In our tests on ten ionic halides to which it gave 4 to 6 eV, HSE06 was 1.1 to 2.6 eV narrower than the measured band gap."}}, "run_times": {"this_property": ["HSE06 single point with band energies, 2 runs (15 atoms): 25 s (9 k-points, bands at 5 k-points) and 32 s (18 k-points, bands at 3 k-points) on 16 vCPUs (Intel Xeon).", "r²SCAN+SOC single point with band energies (15 atoms, 18 k-points, with a search for the band edges over many further k-points): 15 s on 16 vCPUs (Intel Xeon).", "HSE06+SOC single point with band energies (15 atoms, 9 k-points, bands at 1 k-point): 31 s on 32 vCPUs (Intel Xeon).", "r²SCAN single point, 2 runs (15 atoms): 8 s (18 k-points) and 22 s (100 k-points) on 4 vCPUs (Intel Xeon).", "r²SCAN single point with band energies (15 atoms, 18 k-points, bands at 44 k-points): 7 s on 16 vCPUs (Intel Xeon).", "r²SCAN single point with band energies (15 atoms, 18 k-points, bands at 24 k-points): 30 s on 4 vCPUs (Intel Xeon).", "Together these used 42 vCPU-minutes."]}}